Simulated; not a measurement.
{"formula": "MnRh5Zn2", "space_group": "I4/mmm", "property": "relaxed structure and formation energy", "method": {"name": "r²SCAN", "program": "dft", "known_error": "On magnetic metals in our tests, it missed measured formation enthalpies by 0.08 eV per atom and volumes by 2% on average. Its competing phases and elements may have used any of our builds. Put on one zero, their energies agreed within 0.13 meV per atom in nine of ten, but about one magnetic run in fifty ended in another state."}, "notes": ["A learned potential took the relaxation's first steps, and DFT finished it. No distortion of lower symmetry was looked for, except any that an order of spins or orbitals brings, so the crystal may be unstable against one.", "The hull is built from a list of measured and predicted phases of these elements, in the same method. Most of those were relaxed by a learned potential and then loosely by DFT, which in a few left the potential's cell as it was.", "In our tests the cohesive energies of 22 transition metals missed by 0.4 eV per atom on average, and a compound carries its elements' errors in proportion.", "The states at the Fermi level are averaged over about 0.1 eV.", "A label such as Rh1 counts that element's sites, in the structure's order.", "The formation energy is relative to antiferromagnetic δ-Mn (lower in r²SCAN than its usual form), fcc Rh and hcp Zn.", "Our list of phases has no other structure of this formula, so none was compared.", "r²SCAN can give a metal moments that are too large, or that the real one lacks, and can choose the wrong order."], "values": {"formation_energy_eV_per_atom": -0.286, "energy_above_hull_meV_per_atom": 57, "cohesive_energy_eV_per_atom": 4.46, "band_gap_eV": 0.0, "states_at_fermi_level_per_eV_per_atom": 0.82, "unenhanced_sommerfeld_coefficient_mJ_per_K2_per_mol_of_atoms": 1.93, "density_g_per_cm3": 10.71, "volume_Å3_per_atom": 13.57, "magnetic_order": "antiferromagnetic", "kind_of_order_is_decided_in_this_method": true, "net_moment_μB_per_formula_unit": 0.0, "dimensions_of_bonding": 3, "is_polar": false, "nearest_neighbours_Å": {"Rh–Zn": 2.62, "Mn–Rh": 2.66, "Rh–Rh": 2.66}, "neighbours": {"Mn": "12 Rh (8 at 2.66 and 4 at 2.76 Å) [cuboctahedron]", "Rh1": "8 Rh at 2.66 Å and 4 Mn at 2.76 Å [cuboctahedron]", "Rh2": "4 Zn (2 at 2.62 and 2 at 2.63 Å), 2 Mn at 2.66 Å and 6 Rh (2 at 2.66 and 4 at 2.76 Å) [cuboctahedron]", "Zn": "8 Rh (4 at 2.62 and 4 at 2.63 Å) and 4 Zn at 2.76 Å [cuboctahedron]"}, "shortest_distances_of_other_pairs_Å": {"Mn–Zn": 3.54, "Mn–Mn": 3.91}, "lowest_mixture_of_other_formulas": [{"formula": "MnRh6Zn5", "space_group": "Cmmm", "share_of_atoms": 0.5, "formation_energy_eV_per_atom": -0.447, "structure_is_from": "Alexandria"}, {"formula": "MnRh7", "space_group": "Fm-3m", "share_of_atoms": 0.333, "formation_energy_eV_per_atom": -0.129, "structure_is_by_analogy": true}, {"formula": "MnRh2Zn", "space_group": "Fm-3m", "share_of_atoms": 0.167, "formation_energy_eV_per_atom": -0.461, "structure_is_from": "the Materials Project"}], "energy_above_that_mixture_meV_per_atom": 57}, "structure": {"cell": {"a": 3.907, "c": 14.22}, "sites": [["Mn", "2a", 0, 0, 0], ["Rh", "2b", 0, 0, 0.5], ["Rh", "8g", 0, 0.5, 0.1267], ["Zn", "4e", 0, 0, 0.2492]], "relaxed_in": "r²SCAN", "before_relaxation": {"source": "a calculated one from the Alexandria database", "space_group": "I4/mmm", "cell": {"a": 3.92, "c": 14.476}, "sites": [["Mn", "2a", 0, 0, 0], ["Rh", "2b", 0, 0, 0.5], ["Rh", "8g", 0, 0.5, 0.1254], ["Zn", "4e", 0, 0, 0.2492]]}}, "run_times": {"relaxation_and_ground_state": ["The learned potential PET-OMat, first guess at the structure, which DFT may not use (8 atoms): 7 s on 4 vCPUs (AMD EPYC).", "r²SCAN single point, 6 runs (spin-polarised): from 10 s (8 atoms, 100 k-points) to 23 s (8 atoms, 800 k-points) on 4 vCPUs (AMD EPYC), summing to 95 s.", "r²SCAN single point, 4 runs (16 atoms, spin-polarised): from 11 s (200 k-points, light settings) to 37 s (480 k-points) on 16 vCPUs (AMD EPYC), summing to 83 s.", "r²SCAN relaxation, 2 runs (spin-polarised): 15 s (8 atoms, 400 k-points, 6 steps) and 28 s (16 atoms, 200 k-points, 4 steps) on 16 vCPUs (AMD EPYC).", "r²SCAN single point with band energies (16 atoms, 480 k-points, bands at 282 k-points, spin-polarised): 74 s on 16 vCPUs (Intel Xeon).", "Together these used 60 vCPU-minutes."]}}